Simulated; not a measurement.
{"step": "MoOCl4* + Si(CH3)3* → MoOCl3* + SiCl(CH3)3*", "face": "Mo(110)", "about": "Part of a network of reactions for the thermal atomic layer deposition of Mo on itself. The slab was cut from the crystal at rev-vdW-DF2's lattice (a = 3.149 Å), and is 6.7 Å thick, with its lowest 50% of atoms held. In rev-vdW-DF2's tests of this slab with Cl, CO and an adatom, a finer k-mesh than the energies' moved an energy of adsorption by up to 0.03 eV (1.5%), a wider cell (where the site was the same) by 0.02 eV (0.8%), and more held layers by 0.02 eV (0.9%), where the percentages are of those energies' mean size. ", "method": "Plane-wave PAW DFT in our DFT code. rev-vdW-DF2 made the structures and vibrations, from starts that learned potentials proposed, and r²SCAN+rVV10, optB88-vdW and RPBE are single points on those structures. optB88-vdW is close kin to rev-vdW-DF2, so their agreement shows little, and RPBE has no dispersion, so it binds large fragments too weakly. A star marks what is adsorbed. Each fragment is alone in its cell on a clean face, where a film that grows is crowded and rough. Energies are electronic, with no zero-point energy unless they say so. The slab is Mo100, with its lowest 50 atoms held, in a cell of 1.75 nm² by 25 Å, with a dipole correction. Its k-mesh is 2×2 shifted for structures and 3×3 for energies, which are extrapolated from a Gaussian smearing of 0.2 eV. Each energy had a search for lower electronic states. rev-vdW-DF2's also tested for a magnet, and the other methods have spin only where it found one. Wavenumbers are with the slab held still, so by the reduced mass the stretch of a bond to one of its atoms is too low, by up to about half where that atom is much the lighter. Reactants and products are each at their lowest found, and apart, from runs that aren't among those timed here. For a metal complex that any cycle doses, a whole silane, H2, O2, O3 and N2O, that is only among the forms in which it lands from the gas. Atoms count as bonded within 1.22 times the sum of their covalent radii plus 0.1 Å, and hollows of different stacking aren't told apart.", "search": "The learned potential PET-MAD began 36 scans and 80 guesses with the bonds half made, and refined the lowest. DFT tried 1 of the lowest paths, and a lower one may exist. Moves between sites and conformers are taken to be faster than the step. One calculator jumped between all these structures, which is the likely cause of any warning on its trajectory's energy.", "known_errors": ["Against 15 barriers of small molecules on Ru, Rh, Ir and NiAl, derived from measurements (three are those of functionals that match molecular beams, one of them RPBE), the mean absolute error was 0.41 eV (46% of the mean size) in rev-vdW-DF2, 0.50 (55%) in r²SCAN+rVV10, 0.35 (39%) in optB88-vdW and 0.16 (18%) in RPBE. On average rev-vdW-DF2 put the 7 from the gas 0.56 eV (77%) too low, the 5 splittings on the surface 0.29 eV (31%) too low and the 3 recombinations 0.28 eV (22%) too high. In rev-vdW-DF2, 29 differences between them of over 0.2 eV (0.87 on average) were 58% off, and 86% had the right sign. So rev-vdW-DF2 missed our pass mark (0.2 eV and 25%, with differences under 50% off and 85% right in sign). RPBE met it. Trends between faces are barely tested. No measured case had a halogen, a precursor or a large ligand, or was on Mo or a silicide.", "In all 26 whole reactions that were checked against tabulated enthalpies (of metal halides, carbonyls and RuO₄), all four methods put the way from the gaseous precursor to the film too far uphill, by a mean 1.6 to 1.9 eV a molecule (47% to 57% of the mean size). Their spread doesn't show this error, and how it's shared among the steps is unknown.", "A random 162 steps were searched again on PET-MAD alone, about three times as hard and from another seed. In rev-vdW-DF2 its top was over 0.1 eV lower (about 14% of a typical barrier) in 24, and that much higher in 11. Only 10 of the lower ones were converged saddles that lead to the products, and those were at most 0.5 eV lower.", "As a test of the program alone, VASP made r²SCAN+rVV10 single points on the same structures for 1099 steps of smaller fragments without spin. Its barriers differed from our DFT code's by a mean 0.004 eV (0.6% of their mean size), and by at most 0.03."], "outcome": "On the lowest proposed path DFT couldn't converge this step's saddle, so the barrier is only an estimate, which may be too high or too low. The top is no stationary point: DFT relaxed it with its reacting coordinates held where PET-MAD's path was highest, and with springs on any other bond within the adsorbate that was about to part. Its distances from the slab were held too, as a first relaxation slid away from that point or was otherwise unsound. ", "reaction_energy_eV": {"rev-vdW-DF2": 0.57, "r²SCAN+rVV10": 0.7, "optB88-vdW": 0.39, "RPBE": 0.14, "range": "0.56 eV, 124% of their mean size (0.31 eV without RPBE)", "signs": "agree"}, "in_rev-vdW-DF2": {"apart": {"MoOCl4*": "Mo to 4 Mo; Cl to 3 Mo (×2); Cl to 2 Mo; O to 3 Mo", "Si(CH3)3*": "C to 1 Mo (×2); H to 1 Mo (×2); Si to 3 Mo", "MoOCl3*": "Mo to 4 Mo; Cl to 3 Mo; Cl to 2 Mo (×2); O to 3 Mo", "SiCl(CH3)3*": "Cl to 1 Mo"}, "at_the_top": {"bonds_to_the_slab_Å": {"Mo1–Mo(s)": [2.53, 2.65, 2.92, 2.93], "Cl2–Mo(s)": [2.54, 2.59], "Cl3–Mo(s)": [2.5], "Cl4–Mo(s)": [2.51, 2.57], "O6–Mo(s)": [2.05, 2.12, 2.12]}, "own_bonds_Å": {"Mo1–Cl2": 2.59, "Mo1–Cl3": 2.36, "Mo1–Cl4": 2.62, "Mo1–Cl5": 2.39, "Mo1–O6": 2.21, "C7–Si11": 1.87, "Si11–C12": 1.87, "Si11–C16": 1.86}, "bader_charge_e": -2.14, "bader_charges_e": {"Mo1": 1.05, "Cl2": -0.56, "Cl3": -0.58, "Cl4": -0.57, "Cl5": -0.58, "O6": -1.1, "C7": -0.75, "Si11": 2.21, "C12": -0.74, "C16": -0.76}, "work_function_eV": {"clean": 4.84, "with_it": 4.69}, "d_band_centre_of_the_bonded_atoms_when_clean_eV": -0.2, "moment_of_the_cell_μB": 0.72, "largest_move_of_a_slab_atom_Å": 0.14, "wavenumbers_cm-1": "12 34 45 56 59 63 69 75 85 99 105 123 124 137 153 166 178 183 195 199 207 210 233 238 249 318 320 367 382 476 571 661 683 699 709 726 795 843 858 1143 1227 1237 1326 1370 1376 1390 1395 1406 2549 2887 2922 2935 2989 2999 3031 3033 3038"}}, "notes": ["SiCl(CH3)3* is taken as it lands from the gas, with no full bond from its Si to the slab. A form with one may be much lower, and may be the one in which it lands on another face.", "Whatever has over nine atoms other than H is in a wider cell than the rest. Each energy is taken against its own cell's clean slab."], "run_times": ["a search for a fragment's poses with the learned potential PET-MAD (106 atoms): 1,792 s on 16 vCPUs (Intel Xeon).", "a search for a step's saddles with the learned potential PET-MAD (119 atoms): 2,498 s on 16 vCPUs (AMD EPYC).", "rev-vdW-DF2 search for a saddle and its ends in our DFT code, with the learned potential PET-MAD choosing the steps (119 atoms): 4,915 s on 16 vCPUs (AMD EPYC).", "rev-vdW-DF2 relaxation of a slab in our DFT code (100 atoms): 112 s on 16 vCPUs (AMD EPYC).", "rev-vdW-DF2 single point on a slab in our DFT code, with a search for lower electronic states, 2 runs (100 atoms): 64 to 610 s each on 16 vCPUs (AMD EPYC).", "r²SCAN+rVV10 single point on a slab in our DFT code, with a search for lower electronic states (100 atoms): 253 s on 16 vCPUs (AMD EPYC).", "optB88-vdW single point on a slab in our DFT code, with a search for lower electronic states (100 atoms): 78 s on 16 vCPUs (AMD EPYC).", "RPBE single point on a slab in our DFT code, with a search for lower electronic states (100 atoms): 63 s on 16 vCPUs (AMD EPYC).", "rev-vdW-DF2 relaxation of a held top in our DFT code, with the learned potential PET-MAD choosing the steps (119 atoms): 1,008 s on 16 vCPUs (AMD EPYC).", "rev-vdW-DF2 single point on a slab in our DFT code, with a search for lower electronic states (119 atoms): 434 s on 32 vCPUs (AMD EPYC).", "r²SCAN+rVV10 single point on a slab in our DFT code, with a search for lower electronic states (119 atoms): 1,544 s on 32 vCPUs (Intel Xeon).", "optB88-vdW single point on a slab in our DFT code, with a search for lower electronic states (119 atoms): 1,219 s on 32 vCPUs (Intel Xeon).", "RPBE single point on a slab in our DFT code, with a search for lower electronic states (119 atoms): 635 s on 32 vCPUs (Intel Xeon).", "rev-vdW-DF2 force constants of an adsorbate by finite differences in our DFT code, 4 runs (119 atoms): 1,886 to 4,747 s each on 16 vCPUs (AMD EPYC, Intel Xeon)."]}